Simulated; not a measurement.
{"formula": "Ag5BS4", "space_group": "Pmmn", "property": "optical response and colour of a metal", "method": {"name": "r²SCAN", "program": "dft", "known_error": "In our tests on 21 metals, its reflectance near 633 nm missed the measured one by 4 percentage points in the median, but by 19 to 28 in copper, TiN and AuAl₂, and in an earlier test by 38 in VN."}, "notes": ["The spectrum is that of independent particles, without local fields or spin–orbit coupling. The free electrons' damping isn't calculated, but taken as 0.1 eV. The transitions between bands are smeared by 0.1 eV, and their lifetimes, which would smooth peaks and dips, are left out.", "A reflectance is a flat surface's at normal incidence, and the colour is that of its mirror reflection in daylight. They and ε are means over polarisations. The film is free-standing and has that mean ε, and the sunlight is AM1.5G. The sphere is far smaller than the wavelength, and a value for a range is a mean over photon energy. The dip is the lowest clear local minimum from 390 to 750 nm, and its place is only rough.", "r²SCAN puts the filled d bands of Ag too high, so any transitions from them begin too low, in a true metal by some tenths of an eV.", "The remaining notes are on the crystal's structure and ground state.", "r²SCAN puts Cu's and Ag's filled d levels too high, so such a compound's gap is typically 0.6 to 1.1 eV too narrow, and can close."], "caution": "Some of these results are doubtful; see the notes after them.", "structure": {"origin_choice": 2, "cell": {"a": 7.204, "b": 9.196, "c": 5.579}, "sites": [["Ag", "2a", 0.25, 0.25, 0.0794], ["Ag", "8g", 0.0472, 0.0813, 0.7173], ["B", "2b", 0.25, 0.75, 0.7939], ["S", "4e", 0.25, 0.578, 0.9928], ["S", "4f", 0.5167, 0.25, 0.3828]], "relaxed_in": "r²SCAN", "starting_structure": "a calculated one from the Alexandria database"}, "values": {"unscreened_plasma_energy_of_free_electrons_eV": null, "polarisation_of_plasmon_and_onset": "none, as they are those of the mean ε", "lowest_plasmon_eV": null, "interband_onset_eV": 1.01, "reflectance_percent": {"450 nm": 32, "550 nm": 31, "633 nm": 28, "650 nm": 28}, "permittivity_at_633_nm": {"ε1": 9.4, "ε2": 3.9}, "dip_in_reflectance": {"wavelength_nm": 400, "reflectance_percent": 27}, "interband_ε2": {"0.5 eV": 0.01, "0.75 eV": 0.11, "1 eV": 0.98, "1.25 eV": 2.7, "1.5 eV": 4.4, "2 eV": 3.9, "3 eV": 5.1, "5 eV": 7.1}, "colour_CIELAB": {"L*": 62, "a*": -3, "b*": -2, "C*": 3}, "sunlight_absorbed_by_an_opaque_piece_percent": 70, "daylight_through_a_10_nm_film_percent": 54, "width_of_hyperbolic_range_eV": 0.0, "absorption_of_a_small_sphere_in_water_um2_per_um3": {"400 to 700 nm": 7.8, "700 to 1350 nm": 1.9}, "mean_interband_ε2_from_800_to_2500_nm": 1.6}, "ground_state": {"method": "r²SCAN", "program": "dft", "energy_above_hull_meV_per_atom": 26, "magnetic_order": "none"}, "notes_on_the_results": {"notes": ["In this method it is a semimetal, whose few free carriers depend on how the Fermi level is smeared. Their plasma energy comes out about 0.2 eV (0.3 along a, 0.2 along b and 0.2 along c), which is too rough to count as a value, and the plasmon gets none either.", "Up to 8 eV, the mean ε₂ of the transitions between bands has local peaks of 7.0 at 2.6 eV, 7.5 at 3.8 eV and 8.6 at 5.6 eV. It first reaches 1 at 1.01 eV.", "At 633 nm, depending on the polarisation, it reflects 26% along a, 30% along b and 29% along c, a contrast of 3 points by the unrounded values.", "The absorption of a small sphere of it in water has no strong, clear peak between 0.5 and 5 eV, but rises to 34 μm² per μm³ by 5 eV. The sphere's plasmon needs ε₁ near −3.5 and a small ε₂.", "From 7.00 eV to 7.40 eV, ε₁ is negative for one polarisation and positive for another, and that is the widest of several such stretches. But to count as hyperbolic it has to be larger in size than ε₂ in both, and no such range is 0.05 eV wide. Within that stretch it comes nearest at 7.16 eV, where ε is 0.85 + 5.6i along a, −0.21 + 5.1i along b and 0.91 + 6.8i along c."]}, "run_times": {"this_property": ["r²SCAN single point with independent-particle optics (20 atoms, 160 k-points, 80-point k-mesh for the optics, 231 bands, k·p interpolation between the k-points): 54 s on 16 vCPUs (AMD EPYC)."]}}